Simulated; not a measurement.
{"formula": "Ca2AuZn3Ge4", "space_group": "P-4m2", "property": "orbital make-up of the electronic states", "method": {"name": "r²SCAN, with Löwdin's projections of the states", "program": "our DFT code", "known_error": "In our tests on 61 crystals, our DFT code and VASP agreed within 0.05 eV on a centre and 1 point on a share nine times in ten, but another choice of orbitals often changes a share by 10 to 60% of itself, and typically moves a centre by 0.1 eV, or by 0.3 for an early metal's d and 0.7 for a metal's p."}, "notes": ["Our DFT code projects the states on free atoms' orbitals, made orthogonal by Löwdin's method, and our own script averages over energy, so counts and shares are approximate.", "A shell's centre is the mean energy of the middle 80% of its filled states, over all its element's atoms, and its marks are the means around their 10% and 90% points. Its count includes its share of the bonds, so a formally empty shell has one too.", "In our tests against measurement (in arXiv:1505.05245 and arXiv:2007.11150), r²SCAN put the d states of Zn and Cd 1.6 to 3.2 eV too high.", "Energies are from the Fermi level, and states are counted down to −12 eV, or −17 for Zn 3d, Ge 4s and Ge 4p. A shell may have gaps between its marks, so its centre is a mean and needn't be a level. Weight in a distant band can pull a mark far out, and the centre too.", "Densities of states are of both spins, and are converged to about 5%, except beside narrow peaks and in dips. Those at the Fermi level are averaged over about 0.1 eV, so beside a steep edge they take in its tail.", "The rest of the states lies in shells that aren't named, such as most elements' outer s, or in no orbital, as between the atoms. Most metals' empty p shells aren't projected on, so their neighbours' counts and shares take in part of that weight.", "The empty d shell of Ca is projected on for the shares, and not for the counts.", "The d shell of Ca is wide enough to take in part of the neighbours' states, so its weight at the Fermi level can be too high.", "These states are calculated without spin–orbit coupling, which would split Au 5d."], "values": {"filled_shells": {"Au 5d": {"electrons_per_atom": 9.7, "centre_eV": -5.17, "lower_mark_eV": -6.3, "upper_mark_eV": -3.2}, "Zn 3d": {"electrons_per_atom": 9.9, "centre_eV": -7.79, "lower_mark_eV": -8.1, "upper_mark_eV": -7.4}, "Ge 4s": {"electrons_per_atom": 1.7, "centre_eV": -8.62, "lower_mark_eV": -11.0, "upper_mark_eV": -3.0}, "Ge 4p": {"electrons_per_atom": 3.7, "centre_eV": -3.12, "lower_mark_eV": -7.1, "upper_mark_eV": -0.7}}, "states_at_the_fermi_level_per_eV_per_atom": 0.26, "mean_states_per_eV_per_atom_in_ranges_from_the_fermi_level": {"−1.5 to 0 eV": 0.36, "−0.3 to 0 eV": 0.31, "0 to 0.3 eV": 0.15, "0 to 1.5 eV": 0.19}, "shares_at_the_fermi_level_percent": {"Ge 4p": 59, "Ca 3d": 17, "Ge 4s": 7, "Au 5d": 5, "Zn 3d": 2, "the rest": 10}, "states_at_the_fermi_level_per_eV_per_atom_of_its_element": {"Ca 3d": 0.22, "Au 5d": 0.13, "Zn 3d": 0.014, "Ge 4s": 0.044, "Ge 4p": 0.38}}, "structure": {"cell": {"a": 4.253, "c": 10.731}, "sites": [["Ca", "2g", 0, 0.5, 0.2438], ["Au", "1a", 0, 0, 0], ["Zn", "1b", 0.5, 0.5, 0], ["Zn", "2g", 0, 0.5, 0.6353], ["Ge", "1c", 0.5, 0.5, 0.5], ["Ge", "1d", 0, 0, 0.5], ["Ge", "2g", 0, 0.5, 0.8602]], "relaxed_in": "r²SCAN", "starting_structure": "a calculated one from the Alexandria database"}, "ground_state": {"method": "r²SCAN", "program": "our DFT code", "energy_above_hull_meV_per_atom": 57, "magnetic_order": "none"}, "notes_on_the_results": {"notes": ["Within 1.5 eV of the Fermi level the density of states, per eV and atom and averaged over about 0.1 eV, is highest (0.46) at the lower end of that range. Within 1.5 eV of the Fermi level it is lowest (0.12) at +0.25 eV."]}, "run_times": {"this_property": ["Our DFT code, r²SCAN single point with density of states, 2 runs (10 atoms, 256 k-points, 1,536-point k-mesh for the density of states): 32 to 34 s each on 16 vCPUs (AMD EPYC).", "Of these, the runs added for the analysis of the shells (methods run: r²SCAN) used 8.5 vCPU-minutes.", "Of these, the runs added for the analysis of the Fermi level (methods run: r²SCAN) used 9.1 vCPU-minutes.", "A calculation may also rest on runs that weren't added for it."]}}